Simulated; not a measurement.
{"formula": "ScNpCl6", "space_group": "C2/m", "property": "refractive index and optical absorption", "method": {"name": "r²SCAN+rVV10 by independent particles, moved to HSE06's gap, without excitons, local fields, phonons or spin–orbit coupling", "program": "dft", "known_error": "We have no test on magnets, and in our tests on 54 other crystals with direct gaps over 1.2 eV, it missed the refractive index measured below the gap by 3% on average."}, "notes": ["In a magnet one shift for all transitions is crude, and those within an ion's own shell, which colour many such crystals, are missing. Local fields would lower the index and the absorption most for light polarised perpendicular to its layers. In our tests on four layered semiconductors, that index less the one within the layers was 0.2 to 0.6 too high, so a large birefringence may be half the real one, and a small one many times too small or of the wrong sign. With Np, spin–orbit coupling could lower the edge by anything from almost nothing to about 1.2 eV, and no value from this spectrum is corrected for that. If p, d or f levels of Np form a band edge, spin–orbit coupling mixes them, which can brighten a weak or forbidden transition, though not one that parity forbids, and can shrink the spread between polarisations. r²SCAN+rVV10 misplaces the f levels of Np, so the transitions from or to them are unreliable.", "Spin–orbit coupling, which is left out, splits a partly filled f shell, and may change the gap and this spectrum markedly.", "The onsets share the error of HSE06's gap. We have no test on such magnets, and in our tests on four magnetic dioxides of actinides HSE06 missed the measured gap by 0.3 eV on average.", "Coordinates of k are in the reciprocal axes of the conventional cell.", "The remaining notes are on the crystal's structure and ground state.", "A partly filled 5f shell has several states in r²SCAN, and a calculation can end in one that is up to 0.1 eV per atom above the lowest, with another gap and another ranking of the magnetic orders.", "The ground state's moments on neptunium are the spins alone, without the orbital moments that spin–orbit coupling brings. The real moments on neptunium, and their order, may be quite different, or they may vanish.", "r²SCAN puts the filled 5f levels of neptunium too high and the empty ones too low, so the real gap may be much wider than r²SCAN's, as it was by 1.5 to 2 eV in our tests of three dioxides.", "With spin–orbit coupling a gap in r²SCAN+rVV10 is usually too narrow, so it needn't be nearer the real one than the gap without.", "r²SCAN+rVV10 can choose the wrong magnetic order, or give one to a crystal that really has none."], "caution": "The crystal's structure or ground state is in some doubt; see the notes after the results.", "structure": {"cell": {"a": 6.585, "b": 10.761, "c": 6.449, "beta": 106.12}, "sites": [["Sc", "2a", 0, 0, 0], ["Np", "2d", 0, 0.5, 0.5], ["Cl", "4i", 0.2492, 0, 0.7725], ["Cl", "8j", 0.2188, 0.1611, 0.2377]], "relaxed_in": "r²SCAN+rVV10", "starting_structure": "a calculated one from the Alexandria database"}, "values": {"refractive_index_at_long_wavelengths": 1.86, "electronic_permittivity": 3.46, "refractive_index_at_589_nm": 1.92, "refractive_index_at_589_nm_by_polarisation": {"along b": 1.82, "at 25° from c": 1.93, "at 41° from a": 2.0}, "birefringence_at_long_wavelengths": 0.129, "birefringence_at_589_nm": 0.177, "abbe_number": 16, "onset_of_direct_absorption_at_1_per_μm_eV": 3.08, "onset_above_band_gap_eV": 0.15, "onset_of_direct_absorption_at_10_per_μm_eV": 3.25, "direct_absorption_at_589_nm_per_μm": 0, "efficiency_of_an_ideal_solar_cell_0.5_μm_thick_by_direct_absorption_percent": 3.7}, "ground_state": {"method": "r²SCAN+rVV10", "program": "dft", "energy_above_hull_meV_per_atom": 87, "magnetic_order": "ferromagnetic", "kind_of_order_is_decided_in_this_method": false}, "notes_on_the_results": {"notes": ["Every transition is moved up by 1.41 eV, which makes the least direct gap 3.00 eV, as in HSE06. The band gap in HSE06 is 2.93 eV, and without phonons nothing is absorbed between the two.", "The transition across r²SCAN+rVV10's least direct gap, at the zone-boundary point k = (0, 1, 0), is weak: its Kane energy 2|p|²/m is 0.03 eV, as a mean over polarisations. The first transition at that point whose mean Kane energy is 1 eV or more lies 3.04 eV higher.", "Some polarisation reaches 1 per μm at 3.05 eV, and at 3.25 eV all of them do, a spread of 0.20 eV. The first polarisation lies at 50° from c and the last at 29° from c, 79° apart.", "Up to 10 eV, the mean ε₂, smoothed by 0.1 eV, has 5 peaks, of which the lowest in energy and the most prominent are 1.3 at 3.3 eV, 1.1 at 5.2 eV, 4.0 at 6.4 eV and 3.7 at 8.6 eV.", "Sunlight (AM1.5G) offers 2.3 mA/cm² above the band gap of 2.93 eV, of which a film 500 nm thick on a mirror, with no reflection at its front, absorbs 1.5 by direct transitions. With only the radiative loss of a perfect absorber with that gap, a film's efficiency would be 3.7%.", "The remaining notes are on the crystal's structure and ground state.", "The magnetic order is undecided, since the lowest states are too close to rank with confidence.", "The gap depends on the order: in r²SCAN+rVV10 and on the same k-points, another state, with opposed spins and no net moment, has a gap that is 0.10 eV wider."]}, "run_times": {"this_property": ["HSE06 single point with band energies, 2 runs (8 atoms, 30 k-points, bands at 5 k-points, spin-polarised): 3.9 to 5.0 min each on 16 vCPUs (Intel Xeon).", "PBEsol+U single point, 2 runs (8 atoms, 18 k-points, spin-polarised): 10 to 76 s each on 4 vCPUs (Intel Xeon).", "PBEsol+U search for the lowest filling of the orbitals (8 atoms, 18 k-points, spin-polarised, light settings): 63 s on 4 vCPUs (Intel Xeon).", "r²SCAN+rVV10 single point with independent-particle optics, 2 runs (8 atoms, 192 k-points, spin-polarised): 29 s (1 k-point for the optics, 33 empty bands) and 3.9 min (57 empty bands, k·p interpolation between the k-points) on 16 vCPUs.", "Together these used 3.7 vCPU-hours."]}}